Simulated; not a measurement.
{"formula": "Cs2OsH7", "space_group": "C2/c", "property": "magnetic ground state among collinear orders", "method": {"name": "r²SCAN", "program": "dft", "known_error": "On insulators without a U in our tests, it told rightly whether a magnet has a net moment or is an antiferromagnet in 124 of 135, missed measured ordered moments by 0.4 μB on average, and gave an order to 9 of 22 that really have none. Its competing phases and elements may have used any of our builds. Put on one zero, their energies agreed within 0.13 meV per atom in nine of ten, but about one magnetic run in fifty ended in another state."}, "notes": ["The moments are spins alone, and a site's is that within a sphere whose radius is about 0.4 of its atom's shortest bond.", "The values with spin–orbit coupling rest on a further run, with no atom moved and the spins started along c. All the others leave it out."], "caution": "Some of these results are doubtful; see the notes after them.", "values": {"magnetic_order": "antiferromagnetic", "kind_of_order_is_decided_in_this_method": true, "net_moment_μB_per_formula_unit": 0.0, "site_moments_μB": {"Os": [0.24, -0.24]}, "with_spin_orbit": {"sizes_of_spin_moments_μB": {"Os": 0.23}}, "without_it_on_the_same_k_points": {"sizes_of_spin_moments_μB": {"Os": 0.24}}, "list_of_orders": [{"order": "the ground state's order (spins opposed in all of the Os–Os pairs at 5.51 Å, all at 5.65 Å and half at 6.24 Å)", "energy_meV_per_magnetic_atom": -5.4}, {"order": "spins opposed in all of the Os–Os pairs at 5.51 Å, none at 5.65 Å and none at 6.24 Å", "energy_meV_per_magnetic_atom": -4.2}, {"order": "spins opposed in half of the Os–Os pairs at 5.51 Å, all at 5.65 Å and none at 6.24 Å", "energy_meV_per_magnetic_atom": -3.9}, {"order": "spins opposed in all of the Os–Os pairs at 5.51 Å, none at 5.65 Å and all at 6.24 Å", "energy_meV_per_magnetic_atom": -3.5}, {"order": "parallel spins", "energy_meV_per_magnetic_atom": 0}]}, "structure": {"cell": {"a": 14.153, "b": 5.653, "c": 11.006, "beta": 127.94}, "sites": [["Cs", "8f", 0.159, 0.0208, 0.0662], ["Os", "4e", 0, 0.5261, 0.25], ["H", "4e", 0, 0.2342, 0.25], ["H", "8f", 0.0682, 0.4272, 0.18], ["H", "8f", 0.0718, 0.2387, 0.745], ["H", "8f", 0.1228, 0.4401, 0.4202]], "relaxed_in": "r²SCAN", "starting_structure": "a calculated one from the Alexandria database"}, "ground_state": {"method": "r²SCAN", "program": "dft", "energy_above_hull_meV_per_atom": 53}, "notes_on_the_results": {"notes": ["By their coarse meshes of k-points, the list's energies can be several meV off.", "Spins are opposed in all of the Os–Os pairs at 5.51 Å and in all at 5.65 Å. The spins form alternating (1 1 −2) layers, 3.9 Å apart.", "This is the lowest state found from ten collinear starts. The list's distances and energies, per Os, are from rougher runs with fewer k-points, on the structure relaxed from parallel spins. With the full k-points, and relaxed only where that promised a gain, this state lies 5.3 meV per Os below parallel spins. Relaxing this order promised next to no gain, so its structure is the one to which the parallel start relaxed. The list leaves out further states, from −3.5 up.", "Where a spin is spread over several atoms, as here, the gap in r²SCAN was typically about half of HSE06's in our tests."]}}